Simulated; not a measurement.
{"formula": "La3GdCu2O8", "space_group": "P4mm", "property": "relaxed structure and formation energy", "method": {"name": "r²SCAN", "program": "dft", "known_error": "On oxides and halides in our tests, it missed measured formation enthalpies by 0.07 eV per atom and volumes by 1% on average. Its competing phases and elements may have used any of our builds. Put on one zero, their energies agreed within 0.13 meV per atom in nine of ten, but about one magnetic run in fifty ended in another state."}, "notes": ["A learned potential took the relaxation's first steps, and DFT finished it. No distortion of lower symmetry was looked for, except any that an order of spins or orbitals brings, so the crystal may be unstable against one.", "The hull is built from a list of measured and predicted phases of these elements, in the same method. Most of those were relaxed by a learned potential and then loosely by DFT, which in a few left the potential's cell as it was.", "In our tests the cohesive energies of 22 transition metals missed by 0.4 eV per atom on average, and a compound carries its elements' errors in proportion.", "A label such as La1 counts that element's sites, in the structure's order.", "Our list of phases has no other structure of this formula, so none was compared.", "Its gap is called direct or indirect in the zone of the magnetic cell, which is twice as large as the crystal's primitive cell and folds its bands.", "r²SCAN can choose the wrong magnetic order, or give one to a crystal that really has none."], "caution": "Some of these results are doubtful; see the notes after them.", "structure": {"cell": {"a": 3.962, "c": 12.438}, "sites": [["La", "1a", 0, 0, 0], ["La", "1a", 0, 0, 0.3019], ["La", "1b", 0.5, 0.5, 0.5097], ["Gd", "1b", 0.5, 0.5, 0.8026], ["Cu", "1a", 0, 0, 0.663], ["Cu", "1b", 0.5, 0.5, 0.1508], ["O", "2c", 0.5, 0, 0.1506], ["O", "2c", 0.5, 0, 0.4055], ["O", "2c", 0.5, 0, 0.661], ["O", "2c", 0.5, 0, 0.896]], "relaxed_in": "r²SCAN", "before_relaxation": {"source": "a guess, made by putting other elements into another crystal's structure, and relaxing or resizing it with learned potentials", "space_group": "P4mm", "cell": {"a": 3.959, "c": 12.432}, "sites": [["La", "1a", 0, 0, 0], ["La", "1a", 0, 0, 0.3011], ["La", "1b", 0.5, 0.5, 0.5089], ["Gd", "1b", 0.5, 0.5, 0.8025], ["Cu", "1a", 0, 0, 0.6625], ["Cu", "1b", 0.5, 0.5, 0.1501], ["O", "2c", 0.5, 0, 0.15], ["O", "2c", 0.5, 0, 0.405], ["O", "2c", 0.5, 0, 0.6603], ["O", "2c", 0.5, 0, 0.8958]]}}, "values": {"formation_energy_eV_per_atom": -2.87, "energy_above_hull_meV_per_atom": 6, "cohesive_energy_eV_per_atom": 6.18, "band_gap_eV": 0.12, "gap_is_direct": false, "least_direct_gap_eV": 0.64, "density_g_per_cm3": 7.05, "volume_Å3_per_atom": 13.95, "magnetic_order": "antiferromagnetic", "kind_of_order_is_decided_in_this_method": false, "net_moment_μB_per_formula_unit": 0.0, "dimensions_of_bonding": 3, "is_polar": true, "nearest_neighbours_Å": {"Cu–O": 1.98, "Gd–O": 2.3, "La–O": 2.36}, "neighbours": {"La1, La2 and La3": "8 O (4 at 2.36 to 2.37 and 4 at 2.73 Å) [LaO₈ cube]", "Gd": "8 O (4 at 2.30 and 4 at 2.65 Å) [GdO₈ cube]", "Cu1 and Cu2": "4 O at 1.98 Å [CuO₄ square]", "O1": "2 Cu at 1.98 Å (180° apart) and 4 La at 2.73 Å", "O2": "4 La (2 at 2.36 and 2 at 2.37 Å)", "O3": "2 Cu at 1.98 Å (179° apart), 2 Gd at 2.65 Å and 2 La at 2.73 Å", "O4": "2 Gd at 2.30 Å and 2 La at 2.37 Å"}, "shortest_distances_of_other_pairs_Å": {"Gd–Cu": 3.3, "La–Cu": 3.37, "La–Gd": 3.64, "La–La": 3.76, "Gd–Gd": 3.96, "Cu–Cu": 3.96}, "lowest_mixture_of_other_formulas": [{"formula": "La2CuO4", "space_group": "I4/mmm", "share_of_atoms": 0.75, "formation_energy_eV_per_atom": -2.874, "structure_is_from": "the Materials Project"}, {"formula": "Gd2O3", "space_group": "Ia-3", "share_of_atoms": 0.179, "formation_energy_eV_per_atom": -3.722, "structure_is_from": "the Materials Project"}, {"formula": "CuO", "space_group": "C2/c", "share_of_atoms": 0.071, "formation_energy_eV_per_atom": -0.771, "structure_is_from": "the Materials Project"}], "energy_above_that_mixture_meV_per_atom": 6}, "notes_on_the_results": {"notes": ["Through its 8 O, La1 shares a face with 1 La, edges with 4 La, 4 Gd and 4 Cu, and corners with 4 La. Through its 8 O, La2 shares a face with 1 La, edges with 8 La and 4 Cu, and corners with 4 La. Through its 8 O, La3 shares a face with 1 Gd, edges with 8 La and 4 Cu, and corners with 4 Gd. Through its 8 O, Gd shares a face with 1 La, edges with 4 La, 4 Gd and 4 Cu, and corners with 4 La. Through its 4 O, Cu1 shares edges with 4 La and 4 Gd, and corners with 4 Cu (Cu–O–Cu 179°). Through its 4 O, Cu2 shares edges with 8 La, and corners with 4 Cu (Cu–O–Cu 180°).", "The formation energy is relative to double hcp La, ferromagnetic hcp Gd, fcc Cu and O₂ molecules.", "The relaxed crystal is itself among the listed phases, one built by analogy with a form of La₃NdCu₂O₈.", "The magnetic order is undecided, since the states that were compared may fill their orbitals differently.", "Without a U, the gap in r²SCAN of a compound with moments on an open d shell can be several times too narrow."]}, "run_times": {"relaxation_and_ground_state": ["The learned potential PET-OMat, first guess at the structure, which DFT may not use (14 atoms): 12 s on 4 vCPUs (Intel Xeon).", "r²SCAN single point, 16 runs (spin-polarised): from 21 s (14 atoms, 64 k-points, light settings) to 43 s (28 atoms, 50 k-points, light settings) on 4 vCPUs (Intel Xeon), summing to 8.1 min.", "r²SCAN single point, 7 runs (spin-polarised): from 22 s (28 atoms, 75 k-points, light settings) to 33 s (28 atoms, 32 k-points, light settings) on 16 vCPUs (Intel Xeon), summing to 3.3 min.", "r²SCAN relaxation, 3 runs (spin-polarised): from 22 s (14 atoms, 196 k-points, 6 steps) to 51 s (28 atoms, 75 k-points, 4 steps) on 16 vCPUs (Intel Xeon), summing to 1.8 min.", "r²SCAN single point with band energies, 3 runs (28 atoms, 100 k-points, spin-polarised): from 65 s (bands at 37 k-points) to 1.9 min (bands at 96 k-points) on 16 vCPUs (Intel Xeon), summing to 4.2 min.", "Together these used 3.0 vCPU-hours."]}}